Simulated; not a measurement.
{"material": "Sn(100) on BaWO₄(101) (scheelite structure)", "family": "metal films on oxides and halides", "design": {"metal": "Sn(100)", "substrate": "BaWO4(101)"}, "interface": "Sn(100) on BaWO₄(101) (scheelite structure)", "metal_structure": "β-tin", "model": "A clean film on a clean face, at 0 K. It is strained to a common cell with at least six of its atoms to a layer, and never to a smaller one or a multiple of that, even where the two lattices match, so it usually meets the face at many different sites. The work of adhesion is the work to part them, or twice the metal's surface energy if that is less. The contact angle follows from it by the Young–Dupré equation.", "method": "r²SCAN+rVV10 with PAW at 450 eV, in the DFT code. The learned potential PET-MAD searched for the face's reconstruction and the film's placing, and DFT relaxed the lowest that it found, with the ceramic's lower half held and the film's outer layers rigid. There is no dipole correction. Each material's crystal and surface energy, and an insulator's band edges, were calculated once beforehand, and aren't among this design's timed runs.", "check_against_measurements": {"summary": "The work of adhesion was compared with published wetting, mostly read at second hand (Harding 1970, Ogino 1973, Li 1992, Gladkikh 2015, and others). Nearly all is of liquid drops, whose works were divided by 0.78, the median ratio of the liquids' measured tensions to the calculated surface energies. On 46 pairs, changes were 0.73 J/m² off, against 0.84 for predicting none, but changes of substrate alone were no better than predicting none, and Fe, Co and Ni on silica came out about 1 J/m² too low. So the least change is supported only for a change of metal. A single contact angle, fitted to all pairs, does better, at 0.60. Pairs that reacted in the laboratory were left out, though some are allowed here, such as Ti on MgO. The angle was not scored, and the height and the barrier are unchecked. Three pairs that were found later, on Y₂O₃ and BaTiO₃, were missed by 0.4 to 0.6 J/m², and leave those figures nearly as they are. Only 16 of the listed crystals were compared, so the rest are unchecked, as are films of Sb, Bi and compounds.", "properties": {"work of adhesion": {"bar": "missed, with an error in a change of 0.73 J/m² where at most 0.45 was allowed, and 73% of signs right where 80% were needed", "least_change_taken_as_resolved": "0.8 J/m²"}}, "failed": {"a work of adhesion's change between two substrates": "an error in a change of 0.68 J/m², against a bar of 0.45 and 0.60 for predicting no change"}}, "warnings": ["To fit the cell, the film is strained by over 7% in one direction, far more than a thick film would hold. The work to part is that strained film's, while the metal's surface energy, which sets the contact angle and caps the work of adhesion, is the unstrained one.", "There is no Hubbard U, and no spin unless the metal is a magnet, so electrons that pass to the oxide's cations are poorly described."], "caution": "Some of these results are doubtful; see the notes after them.", "work_of_adhesion_J_per_m2": 0.41, "work_to_part_J_per_m2": 0.41, "work_to_part_before_sides_relax_J_per_m2": 0.53, "work_to_part_by_PET_MAD_J_per_m2": 0.28, "given_back_as_sides_relax_J_per_m2": {"film": 0.07, "ceramic": 0.05}, "contact_angle_degrees": 108, "metal_surface_energy_J_per_m2": 0.59, "ceramic_surface_energy_mean_of_both_faces_J_per_m2": 0.69, "first_layer_above_highest_ceramic_atom_angstrom": 2.84, "first_layer_to_nearest_ceramic_atom": {"Sn–Ba": {"least_angstrom": 3.65, "mean_angstrom": 3.87, "film_atoms": 8, "film_atoms_near_the_least": 7, "near_means_within_angstrom": 0.35}, "Sn–O": {"least_angstrom": 2.28, "mean_angstrom": 3.65, "film_atoms": 8, "film_atoms_near_the_least": 2, "near_means_within_angstrom": 0.35}, "Sn–W": {"least_angstrom": 3.74, "mean_angstrom": 4.78, "film_atoms": 8, "film_atoms_near_the_least": 2, "near_means_within_angstrom": 0.35}}, "in_the_top_angstrom_of_a_cell_of_the_bare_face": "3 O and 1 Ba", "area_angstrom2": 77.3, "film_principal_strains": [0.0909, -0.043], "angle_as_laid_between_film_shortest_in_plane_bond_and_face_shortest_repeat_degrees": 17.0, "k_mesh": [5, 2, 1], "electron_barrier_with_HSE06_edges_eV": 2.57, "ceramic_HSE06_gap_on_its_mesh_eV": 6.33, "barrier_range_over_the_middle_atoms_eV": 0.28, "barrier_definition": "The bulk's HSE06 conduction edge, lined up on the electrostatic potential at the slab's middle atoms, less the slab's r²SCAN+rVV10 Fermi level. The range is the span of those atoms' line-ups. That span is between single sites of a thin, relaxed slab, and isn't the mean's error. In 173 test designs the innermost atoms alone moved the mean by at most about 0.25 eV.", "bulk_HSE06_and_r2SCAN_edges_seconds_on_16_CPUs": 168, "crystals": ["BaWO₄ is indexed in I41/a, with a = 5.615 Å, c = 12.570 Å, as DFT relaxed it. It started from the Materials Project's entry mp-19048, which PET-MAD relaxed first."], "structure_relaxed_by_PET_MAD": {"cell_angstrom": [[2.12, 5.199, 0.0], [-12.748, 5.199, 0.0], [0.0, 0.0, 31.526]], "elements": ["Ba", "Ba", "O", "O", "O", "O", "O", "O", "W", "W", "O", "O", "O", "O", "W", "W", "O", "O", "O", "O", "O", "O", "Ba", "Ba", "Ba", "Ba", "O", "O", "O", "O", "O", "O", "W", "W", "O", "O", "O", "O", "W", "W", "O", "O", "O", "O", "O", "O", "Ba", "Ba", "Sn", "Sn", "Sn", "Sn", "Sn", "Sn", "Sn", "Sn", "Sn", "Sn", "Sn", "Sn", "Sn", "Sn", "Sn", "Sn", "Sn", "Sn", "Sn", "Sn", "Sn", "Sn", "Sn", "Sn", "Sn", "Sn", "Sn", "Sn", "Sn", "Sn", "Sn", "Sn"], "positions_angstrom": [[-4.735, 4.893, 5.621], [-10.049, 10.092, 5.621], [0.157, 4.12, 5.5], [-7.277, 4.12, 5.5], [-2.626, 3.437, 5.849], [-7.94, 8.636, 5.849], [-2.678, 6.441, 6.377], [-10.112, 6.441, 6.377], [-1.026, 3.404, 6.611], [-6.34, 8.603, 6.611], [-0.538, 1.693, 6.879], [-5.852, 6.892, 6.879], [-5.365, 3.645, 7.792], [-10.678, 8.844, 7.792], [-4.781, 1.962, 7.989], [-10.095, 7.161, 7.989], [-1.059, 4.262, 8.184], [-8.493, 4.262, 8.184], [-3.159, 2.045, 8.727], [-8.473, 7.244, 8.727], [-3.73, 6.19, 9.04], [-11.164, 6.19, 9.04], [-1.073, 0.438, 9.259], [-6.387, 5.637, 9.259], [-2.614, 4.12, 10.462], [-10.04, 4.118, 10.446], [-5.264, 3.57, 10.804], [-10.573, 8.776, 10.795], [-0.505, 2.482, 11.058], [-5.816, 7.668, 11.091], [-0.54, 5.484, 11.684], [-7.958, 5.473, 11.67], [1.111, 2.575, 11.819], [-4.198, 7.774, 11.845], [-3.551, 6.117, 12.103], [-10.99, 6.116, 12.063], [-3.12, 2.858, 12.936], [-8.408, 8.057, 12.898], [-2.629, 1.169, 13.221], [-7.944, 6.366, 13.202], [1.091, 3.332, 13.415], [-6.335, 3.342, 13.438], [-1.006, 1.181, 13.879], [-6.339, 6.362, 13.907], [-1.59, 5.657, 14.517], [-9.085, 5.69, 14.463], [-4.29, 4.823, 14.278], [-11.735, 4.8, 14.224], [-6.854, 11.052, 16.687], [-9.459, 12.088, 17.463], [-13.406, 13.634, 17.552], [-16.161, 14.85, 17.956], [-7.459, 8.264, 17.37], [-11.425, 9.829, 17.424], [-14.036, 10.861, 16.744], [-17.524, 12.4, 17.229], [-5.653, 7.492, 20.1], [-8.606, 8.691, 20.083], [-12.102, 10.121, 20.215], [-14.924, 11.277, 20.14], [-5.629, 10.513, 20.149], [-8.467, 11.664, 20.174], [-11.871, 13.059, 20.077], [-14.728, 14.23, 20.385], [-6.16, 10.727, 23.092], [-9.347, 12.027, 23.092], [-12.534, 13.327, 23.092], [-15.721, 14.626, 23.092], [-8.017, 8.453, 23.092], [-11.204, 9.752, 23.092], [-14.391, 11.052, 23.092], [-17.578, 12.352, 23.092], [-5.627, 7.478, 26.026], [-8.814, 8.778, 26.026], [-12.0, 10.077, 26.026], [-15.188, 11.377, 26.026], [-5.363, 10.402, 26.026], [-8.55, 11.702, 26.026], [-11.737, 13.002, 26.026], [-14.924, 14.302, 26.026]]}, "structure_relaxed_by_DFT": {"cell_angstrom": [[2.12, 5.199, 0.0], [-12.748, 5.199, 0.0], [0.0, 0.0, 31.526]], "elements": ["Ba", "Ba", "O", "O", "O", "O", "O", "O", "W", "W", "O", "O", "O", "O", "W", "W", "O", "O", "O", "O", "O", "O", "Ba", "Ba", "Ba", "Ba", "O", "O", "O", "O", "O", "O", "W", "W", "O", "O", "O", "O", "W", "W", "O", "O", "O", "O", "O", "O", "Ba", "Ba", "Sn", "Sn", "Sn", "Sn", "Sn", "Sn", "Sn", "Sn", "Sn", "Sn", "Sn", "Sn", "Sn", "Sn", "Sn", "Sn", "Sn", "Sn", "Sn", "Sn", "Sn", "Sn", "Sn", "Sn", "Sn", "Sn", "Sn", "Sn", "Sn", "Sn", "Sn", "Sn"], "positions_angstrom": [[-4.735, 4.893, 5.621], [-10.049, 10.092, 5.621], [0.157, 4.12, 5.5], [-7.277, 4.12, 5.5], [-2.626, 3.437, 5.849], [-7.94, 8.636, 5.849], [-2.678, 6.441, 6.377], [-10.112, 6.441, 6.377], [-1.026, 3.404, 6.611], [-6.34, 8.603, 6.611], [-0.538, 1.693, 6.879], [-5.852, 6.892, 6.879], [-5.365, 3.645, 7.792], [-10.678, 8.844, 7.792], [-4.781, 1.962, 7.989], [-10.095, 7.161, 7.989], [-1.059, 4.262, 8.184], [-8.493, 4.262, 8.184], [-3.159, 2.045, 8.727], [-8.473, 7.244, 8.727], [-3.73, 6.19, 9.04], [-11.164, 6.19, 9.04], [-1.073, 0.438, 9.259], [-6.387, 5.637, 9.259], [-2.61, 4.12, 10.483], [-10.034, 4.12, 10.467], [-5.26, 3.565, 10.766], [-10.563, 8.776, 10.766], [-0.5, 2.495, 11.022], [-5.816, 7.678, 11.048], [-0.537, 5.497, 11.607], [-7.966, 5.483, 11.626], [1.109, 2.592, 11.799], [-4.204, 7.788, 11.819], [-3.552, 6.135, 12.078], [-10.981, 6.139, 12.043], [-3.122, 2.865, 12.897], [-8.399, 8.068, 12.876], [-2.617, 1.171, 13.161], [-7.928, 6.372, 13.168], [1.075, 3.37, 13.38], [-6.36, 3.382, 13.393], [-0.981, 1.184, 13.798], [-6.305, 6.367, 13.832], [-1.583, 5.65, 14.421], [-9.062, 5.702, 14.425], [-4.27, 4.814, 14.266], [-11.712, 4.812, 14.204], [-6.95, 11.1, 16.7], [-9.558, 12.105, 17.452], [-13.432, 13.65, 17.434], [-16.167, 14.874, 18.01], [-7.331, 8.22, 17.217], [-11.439, 9.816, 17.348], [-14.056, 10.878, 16.762], [-17.394, 12.359, 17.17], [-5.563, 7.467, 20.052], [-8.474, 8.638, 19.918], [-12.023, 10.093, 20.136], [-14.822, 11.234, 19.969], [-5.644, 10.527, 20.057], [-8.473, 11.67, 20.11], [-11.879, 13.065, 19.931], [-14.664, 14.201, 20.379], [-6.171, 10.734, 22.995], [-9.358, 12.034, 22.995], [-12.545, 13.334, 22.995], [-15.732, 14.634, 22.995], [-8.028, 8.46, 22.995], [-11.215, 9.76, 22.995], [-14.402, 11.06, 22.995], [-17.589, 12.359, 22.995], [-5.638, 7.485, 25.928], [-8.825, 8.785, 25.928], [-12.012, 10.085, 25.928], [-15.199, 11.384, 25.928], [-5.375, 10.41, 25.928], [-8.562, 11.71, 25.928], [-11.748, 13.009, 25.928], [-14.935, 14.309, 25.928]]}, "notes_on_the_results": {"warnings": ["The first layer's atoms have moved sideways against one another by 0.6 Å in rms, so that layer has turned or rearranged under the rest of the film, and the results are for that structure. In PET-MAD this placing takes 0.28 J/m² to part, against a median of 0.20 for all 16."]}, "run_times": ["search of a film's placings with PET-MAD (80 atoms): 108 s on 16 vCPUs (AMD EPYC).", "r²SCAN+rVV10 relaxation of a slab, 5 runs (32 to 80 atoms): 43 to 172 s each on 16 vCPUs (AMD EPYC).", "r²SCAN+rVV10 levels of a slab (80 atoms): 73 s on 16 vCPUs (Intel Xeon)."]}